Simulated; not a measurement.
{"formula": "La2Cu3Ga", "space_group": "Fmmm", "property": "electric field gradients and quadrupole couplings", "method": {"name": "r²SCAN", "program": "dft", "known_error": "In our tests on 74 crystals, 83 quadrupole couplings of various elements lay typically 10% from the measured ones, and within 25% four times in five, though small ones can be far off."}, "notes": ["The gradients are for atoms at rest. Vzz is the tensor's principal value of largest size. A coupling is the size of eQVzz/h, for the isotope's tabulated quadrupole moment Q (Stone, IAEA, INDC(NDS)-0833, 2021). A site's number counts its element's sites in the structure's order."], "caution": "Some of these results are doubtful; see the notes after them.", "values": {"sites": {"La1": {"Vzz_1e21_V_per_m2": 3.77, "asymmetry": 0.75, "isotope": "139La", "quadrupole_coupling_size_MHz": 18.8, "highest_NQR_line_MHz": 3.78}, "La2": {"Vzz_1e21_V_per_m2": 6.02, "asymmetry": 0.4, "isotope": "139La", "quadrupole_coupling_size_MHz": 30.0, "highest_NQR_line_MHz": 6.32}, "Cu1": {"Vzz_1e21_V_per_m2": 6.45, "asymmetry": 0.32, "Vzz_axis": "along a", "isotope": "63Cu", "quadrupole_coupling_size_MHz": 34.3, "highest_NQR_line_MHz": 17.5}, "Cu2": {"Vzz_1e21_V_per_m2": 7.06, "asymmetry": 0.3, "Vzz_axis": "along a", "isotope": "63Cu", "quadrupole_coupling_size_MHz": 37.6, "highest_NQR_line_MHz": 19.1}, "Ga": {"Vzz_1e21_V_per_m2": 3.87, "asymmetry": 0.37, "isotope": "69Ga", "quadrupole_coupling_size_MHz": 16.0, "highest_NQR_line_MHz": 8.18}}}, "structure": {"cell": {"a": 7.97, "b": 8.634, "c": 15.087}, "sites": [["La", "8f", 0.25, 0.25, 0.25], ["La", "8g", 0.2382, 0, 0], ["Cu", "8i", 0, 0, 0.1675], ["Cu", "16m", 0, 0.2483, 0.4173], ["Ga", "8i", 0, 0, 0.3353]], "relaxed_in": "r²SCAN", "starting_structure": "a calculated one from the Alexandria database"}, "ground_state": {"method": "r²SCAN", "program": "dft", "energy_above_hull_meV_per_atom": 37, "magnetic_order": "none"}, "notes_on_the_results": {"notes": ["By Löwdin's projections, Cu1's d orbitals hold 9.72 electrons, and dxy + dx²−y² − (dxz + dyz)/2 − dz² is −0.02, with z along the axis of Vzz; Cu2's d orbitals hold 9.71 electrons, and dxy + dx²−y² − (dxz + dyz)/2 − dz² is −0.01, with z along the axis of Vzz. These counts move charge from anions to cations, so they compare only between sites with like neighbours, and to about 0.03 electron. A positive imbalance makes Vzz more positive, but uneven p orbitals, which aren't counted, often outweigh it.", "At La1, La2 and Ga, a coarser mesh of k-points may change the gradient by up to a quarter, or by 0.04 × 10²¹ V/m² where it is small."]}, "run_times": {"this_property": ["r²SCAN single point with electric field gradients, 2 runs (12 atoms): 16 s (400 k-points) and 23 s (720 k-points) on 16 vCPUs (AMD EPYC).", "r²SCAN single point (12 atoms, 400 k-points): 39 s on 16 vCPUs (Intel Xeon).", "Together these used 21 vCPU-minutes."]}}